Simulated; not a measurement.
{"material": "amorphous In₉₄Hf₆ oxide", "family": "amorphous oxide semiconductors", "design": {"base": "In", "second": "Hf", "second_percent": 6, "third": null, "third_percent": 0, "fourth": null, "fourth_percent": 0}, "nominal_atomic_percent": {"Hf": 2.37, "In": 37.15, "O": 60.47}, "method": "One cell of this glass, which learned potentials quenched from the melt and DFT then relaxed. One cell's values scatter about the glass's. Springs kept the hot anions from pairing. So fast a quench leaves more disorder than a real glass has, and the composition may really crystallise or unmix. VASP then calculated the cells in r²SCAN+rVV10 at one k-point, without spin. A cell counts as relaxed if no force is over 0.15 eV/Å. A learned potential proposes how the ions follow a strain or a field, and directions in which it slides are pinned. That can leave one cell's modulus a fifth too high. The moduli are Voigt's averages, an upper bound. Neighbours are counted within 1.32 times the cation's usual distance to its three nearest anions, and their means are over the cations. The mean bond length averages each kind of bond's median. The formation energy is from the elements' crystals and molecules, whose runs had their own cutoff and k-meshes, with no correction. The electrons' responses are plain r²SCAN's. ε∞ is from our DFT code, by perturbation theory on a 3×3×3 mesh, with the cells as VASP had relaxed them. The ions' part of κ is VASP's, with Born charges from a finite field at one k-point. The spectrum is VASP's, of independent electrons on a 3×3×3 mesh, with the empty bands raised by HSE06's shift. Tauc's line is fitted where α is 30,000 to 200,000 per cm, and no gap is given where it ends well below the cells' lowest transitions. The index is at 633 nm, from our DFT code's ε∞, with that spectrum's dispersion.", "check_against_measurements": {"summary": "Against measurements on dense films and bulk glasses of oxides and oxynitrides, this method's mean error, and its root-mean-square error in a change, were: density 1% low and 5% (45 cases); Young's modulus 18% low and 21% (29 cases); index 1% high and 3% (34 cases); dielectric constant κ 3% low and 37% (76 cases); Tauc gap 13% low and 23% (31 cases, and 1 with no value). Over amorphous materials of all sorts, they were 1% high and 2% for 50 bond lengths, and 1% high and 13% for 53 coordination numbers. No formation energy or thermal conductivity was compared. Those cases had ε∞ from VASP's finite field at one k-point, so the index and κ with our DFT code's ε∞ haven't been compared with measurements.", "properties": {"density": {"bar": "met", "least_change_taken_as_resolved": "12%"}, "Young's modulus": {"bar": "missed, with an error in a change of 21% (23% among films), against a bar of 11% and 64% for predicting no change", "least_change_taken_as_resolved": "26%"}, "refractive index": {"bar": "missed, with an error in a change of 4.1% among films, against a bar of 3.5% and 19% for predicting no change", "least_change_taken_as_resolved": "7%"}, "dielectric constant κ": {"bar": "missed, with an error in a change of 37% (45% among films), against a bar of 15% and 90% for predicting no change", "least_change_taken_as_resolved": "57%"}, "mean bond length": {"bar": "missed, with an error in a change of 2.7% among films, against a bar of 2% and 22% for predicting no change", "least_change_taken_as_resolved": "4%"}, "mean coordination number": {"bar": "missed, with an error in a change of 13% (15% among films), against a bar of 10% and 69% for predicting no change", "least_change_taken_as_resolved": "17%"}}}, "atoms_in_the_cell": {"Hf": 2, "In": 38, "O": 61}, "density_g_per_cm3": 7.13, "youngs_modulus_gpa": 128.839, "mean_coordination": 5.75, "mean_bond_length_angstrom": 2.163, "formation_energy_ev_per_atom": -1.901, "static_dielectric_constant": 17.905, "refractive_index": 2.196, "bulk_modulus_gpa": 118.618, "shear_modulus_gpa": 48.841, "electronic_dielectric_constant": 4.54, "hse06_gap_between_levels_at_gamma_ev": 2.244, "failures": [], "structure_from_the_learned_potential": {"cubic_cell_side_angstrom": 11.0, "positions_angstrom": {"Hf": [[0.626, 5.987, 3.544], [9.546, 3.468, 8.9]], "In": [[5.308, 9.462, 1.344], [6.057, 6.97, 4.809], [1.916, 9.402, 0.178], [0.191, 3.735, 5.809], [10.827, 7.064, 0.62], [3.451, 4.169, 4.571], [8.189, 7.116, 2.394], [3.998, 0.576, 9.017], [4.608, 6.905, 9.839], [9.432, 7.05, 5.917], [4.404, 9.296, 6.889], [8.89, 1.317, 3.222], [5.071, 1.376, 3.989], [2.565, 0.855, 6.076], [1.308, 8.973, 6.374], [0.092, 9.648, 3.354], [8.083, 6.391, 9.753], [3.42, 6.799, 1.939], [9.951, 0.741, 6.363], [1.345, 2.191, 2.986], [0.595, 6.116, 8.814], [6.886, 1.391, 7.311], [10.23, 9.257, 9.051], [3.045, 6.362, 6.71], [7.232, 1.259, 10.689], [9.266, 4.206, 1.148], [8.776, 9.674, 0.616], [6.295, 4.694, 7.181], [3.317, 9.499, 3.826], [7.541, 9.865, 4.859], [2.074, 3.136, 8.284], [6.124, 4.399, 1.947], [3.991, 1.414, 0.882], [8.093, 4.114, 4.682], [1.746, 3.973, 0.253], [5.1, 3.72, 10.054], [10.636, 1.355, 0.272], [7.253, 9.208, 8.175]], "O": [[1.469, 5.95, 1.428], [8.121, 3.304, 2.712], [3.636, 1.992, 7.493], [2.178, 4.978, 9.471], [8.887, 2.679, 10.682], [0.095, 0.679, 2.412], [8.282, 10.433, 9.64], [10.718, 4.534, 7.673], [1.085, 4.021, 3.934], [4.784, 5.556, 5.756], [5.846, 2.715, 0.732], [7.982, 10.724, 6.716], [6.496, 7.708, 9.45], [7.662, 5.568, 0.739], [9.982, 5.904, 2.253], [6.894, 5.721, 3.359], [10.157, 5.366, 10.272], [4.385, 10.803, 5.246], [6.249, 8.582, 6.154], [4.232, 10.995, 2.473], [2.672, 10.328, 7.58], [10.074, 5.329, 4.892], [4.796, 8.083, 3.091], [0.087, 3.161, 1.365], [3.83, 8.233, 0.338], [2.293, 4.405, 6.436], [2.807, 2.899, 1.711], [6.159, 2.142, 9.08], [10.774, 10.034, 7.252], [5.132, 3.421, 3.542], [8.988, 7.815, 7.823], [3.726, 7.674, 8.158], [9.545, 10.648, 4.458], [1.892, 8.85, 2.253], [5.504, 0.068, 10.99], [9.247, 7.939, 10.497], [8.135, 7.935, 4.38], [6.637, 2.99, 6.002], [10.92, 10.356, 10.774], [4.962, 5.155, 8.664], [8.627, 0.646, 1.227], [7.19, 8.768, 1.606], [9.559, 2.466, 4.964], [3.143, 8.198, 5.548], [0.791, 1.903, 6.676], [2.709, 6.015, 3.769], [1.553, 10.389, 4.751], [7.863, 4.627, 8.694], [0.451, 2.669, 9.688], [0.903, 7.942, 9.976], [5.605, 10.623, 8.043], [2.958, 2.065, 4.401], [4.617, 5.477, 0.636], [0.943, 7.034, 7.035], [2.77, 0.143, 10.661], [6.968, 0.554, 3.826], [9.962, 8.544, 1.974], [3.368, 2.612, 10.096], [7.612, 5.751, 5.974], [0.169, 7.761, 4.554], [8.953, 2.002, 7.783]]}}, "structure_relaxed_by_dft": {"cubic_cell_side_angstrom": 10.988, "positions_angstrom": {"Hf": [[0.623, 5.986, 3.542], [9.524, 3.457, 8.888]], "In": [[5.306, 9.46, 1.34], [6.047, 6.955, 4.806], [1.918, 9.396, 0.17], [0.192, 3.728, 5.809], [10.817, 7.055, 0.619], [3.438, 4.169, 4.555], [8.177, 7.108, 2.389], [4.0, 0.574, 9.026], [4.599, 6.893, 9.835], [9.409, 7.031, 5.909], [4.399, 9.283, 6.893], [8.886, 1.314, 3.211], [5.081, 1.396, 4.012], [2.566, 0.854, 6.081], [1.299, 8.955, 6.35], [0.1, 9.641, 3.344], [8.069, 6.385, 9.733], [3.411, 6.815, 1.94], [9.937, 0.734, 6.35], [1.337, 2.195, 2.994], [0.58, 6.109, 8.794], [6.869, 1.369, 7.3], [10.225, 9.245, 9.038], [3.049, 6.347, 6.718], [7.218, 1.258, 10.684], [9.257, 4.204, 1.144], [8.773, 9.665, 0.615], [6.276, 4.659, 7.16], [3.329, 9.499, 3.827], [7.529, 9.848, 4.844], [2.078, 3.13, 8.281], [6.118, 4.403, 1.94], [3.987, 1.428, 0.902], [8.094, 4.107, 4.663], [1.755, 3.988, 0.264], [5.104, 3.721, 10.034], [10.634, 1.352, 0.263], [7.248, 9.193, 8.163]], "O": [[1.47, 5.946, 1.432], [8.113, 3.295, 2.701], [3.647, 1.986, 7.493], [2.176, 4.987, 9.46], [8.871, 2.675, 10.669], [0.105, 0.672, 2.401], [8.278, 10.424, 9.625], [10.673, 4.545, 7.653], [1.09, 4.026, 3.937], [4.775, 5.538, 5.748], [5.842, 2.713, 0.734], [7.979, 10.696, 6.701], [6.482, 7.7, 9.442], [7.643, 5.567, 0.735], [9.972, 5.897, 2.255], [6.888, 5.712, 3.358], [10.144, 5.348, 10.263], [4.399, 10.796, 5.256], [6.245, 8.561, 6.156], [4.238, 0.008, 2.484], [2.664, 10.31, 7.582], [10.059, 5.319, 4.878], [4.803, 8.08, 3.087], [0.093, 3.157, 1.363], [3.827, 8.238, 0.33], [2.289, 4.395, 6.44], [2.805, 2.915, 1.73], [6.147, 2.137, 9.067], [10.764, 10.021, 7.241], [5.124, 3.431, 3.528], [8.981, 7.787, 7.822], [3.722, 7.669, 8.158], [9.536, 10.63, 4.445], [1.902, 8.832, 2.25], [5.483, 0.071, 10.966], [9.236, 7.926, 10.489], [8.129, 7.921, 4.375], [6.622, 2.957, 5.967], [10.916, 10.339, 10.756], [4.946, 5.154, 8.638], [8.621, 0.645, 1.224], [7.186, 8.77, 1.613], [9.561, 2.459, 4.947], [3.148, 8.186, 5.541], [0.789, 1.893, 6.678], [2.703, 6.018, 3.765], [1.557, 10.391, 4.742], [7.828, 4.608, 8.696], [0.438, 2.672, 9.661], [0.906, 7.93, 9.959], [5.604, 10.607, 8.046], [2.956, 2.066, 4.406], [4.602, 5.478, 0.634], [0.948, 7.018, 7.018], [2.753, 0.163, 10.67], [6.963, 0.554, 3.814], [9.957, 8.535, 1.97], [3.36, 2.628, 10.098], [7.604, 5.726, 5.974], [0.166, 7.757, 4.549], [8.928, 1.994, 7.757]]}}, "run_times": ["r²SCAN response to a field in our DFT code, 4 runs (99 to 101 atoms): 33 to 40 s each on one H100."]}